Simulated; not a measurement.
{"formula": "Sb2Te3", "space_group": "C2/m", "property": "point defect", "of": {"defect": "O on Te's site", "site": ["Te", "4i", 0.3638, 0, 0.5035]}, "method": {"name": "r²SCAN+rVV10 supercell at one k-point, searched from several starting structures in PBEsol, corrected for its size, and set against HSE06's band edges", "program": "VASP 6.6.1, with our DFT code for the band edges and the permittivity, and pydefect 0.10.1 for the correction", "known_error": "This sort of defect wasn't checked systematically, but donors' levels deeper than 0.1 eV were 0.4 eV from measured ones on average, and anion vacancies' 0.6 eV; formation energies were 0.5 eV off for Schottky and Frenkel pairs, nearly all in halides, and a like calculation of neutral oxygen vacancies was 0.8 eV off."}, "notes": ["O₂ is taken as no richer than at 1000 K and 1 bar, and all else is at 0 K.", "The remaining notes are on the crystal's structure and ground state.", "Without spin–orbit coupling, a narrow gap in r²SCAN+rVV10 of a compound of Sb, Te, Hg or Tl can be too wide as well as too narrow.", "With spin–orbit coupling a gap in r²SCAN+rVV10 is usually too narrow, so it needn't be nearer the real one than the gap without."], "caution": "Some of these results are doubtful; see the notes after them.", "structure": {"cell": {"a": 15.457, "b": 4.247, "c": 10.175, "beta": 95.4}, "sites": [["Sb", "4i", 0.0185, 0, 0.2855], ["Sb", "4i", 0.2352, 0, 0.6837], ["Te", "4i", 0.1698, 0, 0.1454], ["Te", "4i", 0.3638, 0, 0.5035], ["Te", "4i", 0.427, 0, 0.1381]], "relaxed_in": "r²SCAN+rVV10", "starting_structure": "a calculated one from the Materials Project"}, "values": {"host_band_gap_eV": 0.52, "stable_charges": [0, -2], "further_charges_may_be_stable": true, "transition_levels": [{"charges": "0/-2", "above_valence_band_eV": 0.5, "below_conduction_band_eV": 0.02}], "formation_energy_with_fermi_level_at_valence_band_top_eV": {"+2": 0.88, "0": 0.71, "-2": 1.71}, "formation_energy_with_fermi_level_in_mid_gap_eV": 0.71, "growth_for_these_energies": {"favours_the_defect": "most", "chemical_potentials_from_elements_at_0_K_eV": {"O": -2.25, "Te": 0.0}, "in_equilibrium_with": ["solid Sb₂O₃ from the Materials Project"]}}, "ground_state": {"method": "r²SCAN+rVV10", "program": "our DFT code", "energy_above_hull_meV_per_atom": 35, "magnetic_order": "none"}, "notes_on_the_results": {"notes": ["Charges from +2 to −2 were calculated, in a supercell of 50 atoms whose images lie 10.2 Å apart. There, at one mean-value k-point, away from Γ, VASP relaxed 17 defect structures with PBEsol, and then, with r²SCAN+rVV10, the best at each charge that the defect held. A relaxation stops, often at its first step in the second functional, once it is predicted to gain under 4 meV more in the first or 8 meV in the second, and that gain is counted. One that runs out of steps may have up to 50 meV left. The size correction (after Kumagai and Oba) uses a static permittivity of 17 to 183 by axis, from our DFT code's perturbation theory with r²SCAN. That functional gives this crystal a direct gap of only 0.43 eV, so the permittivity is a rough one, from a coarse k-mesh that avoids the points of high symmetry. Of three sites it is on the one that is lowest at a charge of 0, by 0.14 and 0.34 eV in PBEsol. Its other charges were started only there, and on another site its levels may differ.", "Aligned by the mean electrostatic potential, HSE06's valence-band top lies 0.12 eV below r²SCAN+rVV10's, and its conduction-band bottom 0.09 eV above r²SCAN+rVV10's, whose gap is 0.30 eV with the supercell's settings. These values leave out spin–orbit coupling, which narrows the ground state's gap by 0.11 eV. Unless it is said below, a deep level stays put while those edges move, so its depth changes by that edge's shift.", "The level (0/−2) is where those two charges cross, but the charge −1 may be stable between them, since its hole might trap itself in so polar a crystal, and no distortion that would trap it was calculated. The charge of 0 may not be stable at all, since the state at a charge of −1 may lie lower. No positive state was found to be stable in the gap (though the crossing (+2/0) lies only 0.08 eV inside the valence band).", "At a charge of 0, it has 3 Sb at 1.99 to 3.26 Å, where Te had 5 Sb at 2.83 to 3.42 Å (of which 2 Sb are now 4.01 to 4.34 Å away), and lies 1.0 Å off the site. At a charge of −2, it has 4 Sb at 2.00 to 3.48 Å, where Te had 5 Sb at 2.83 to 3.42 Å (of which 1 Sb is now 3.86 Å away), and lies 1.2 Å off the site, and one Sb atom has moved 0.8 Å towards the defect's site.", "At a charge of +2 it or the atoms near it can rearrange, but the best such structure that was found misses being stable by 0.17 eV where it comes nearest: it has 3 Sb at 2.01 to 2.78 Å, where Te had 5 Sb at 2.83 to 3.42 Å (of which 2 Sb are now 3.88 to 4.07 Å away), and lies 1.1 Å off the site.", "These energies put the crystal 5 meV per atom above its competing phases of other formulas, which is within the functional's error, so it is taken as level with them, which narrows the chemical potentials' range or fixes them.", "At a charge of +2 and −2 at least one starting structure didn't settle, or rearranged the whole cell, and is left out.", "These further numbers aren't settled. With a calculated band mass of 0.19 free-electron masses, a hydrogen-like model would bind the hole at a charge of −1 by under 0.01 eV.", "The level (0/−2) lies inside r²SCAN's own conduction band, and would leave the gap if it moved with that edge to HSE06's. The level (0/−2) lies so near the conduction-band bottom that the charge −2 may not be stable. An electron that might trap itself beside it wasn't sought. Only the nearest neighbours are listed, so longer bonds may be left out.", "The remaining notes are on the crystal's structure and ground state.", "The crystal lies 35 meV per atom above another structure of this formula, a measured one (COD 9007590) in space group R-3m, whose strongest bonds, judged by their lengths, form layers."]}, "run_times": {"this_property": ["Our DFT code, r²SCAN single point, 2 runs (10 atoms): 9 s (36 k-points) and 16 s (120 k-points) on 4 vCPUs (AMD EPYC).", "Our DFT code, r²SCAN single point with band energies, 4 runs (10 atoms, 81 k-points): from 7 s (bands at 68 k-points) to 13 s (bands at 132 k-points) on 16 vCPUs (AMD EPYC), summing to 39 s.", "Our DFT code, r²SCAN single point with band energies, 3 runs (10 atoms): from 7 s (60 k-points, bands at 4 k-points) to 18 s (81 k-points, bands at 30 k-points) on 4 vCPUs (AMD EPYC), summing to 38 s.", "Our DFT code, HSE06 single point with band energies (10 atoms, 60 k-points, bands at 11 k-points): 5.7 min on 16 vCPUs (AMD EPYC).", "Our DFT code, r²SCAN DFPT permittivity and Born charges with their ground state (10 atoms, 30 k-points): 2.9 min on 16 vCPUs (AMD EPYC).", "Our DFT code, r²SCAN DFPT Γ-point phonons with their ground state (10 atoms, 30 k-points): 6.9 min on 16 vCPUs (AMD EPYC).", "pydefect, finite-size charge corrections, 16 runs: 2 to 3 s each on 4 vCPUs (Intel Xeon), summing to 33 s.", "Its runs, timed or not, include those on the perfect crystal, and any on an element, but not those behind its hull of competing phases."]}}